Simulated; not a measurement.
{"formula": "Sc2WRu3", "space_group": "Cmmm", "property": "Bader charges", "method": {"name": "r²SCAN, with Bader's analysis of the density", "program": "our DFT code", "known_error": "In our tests on over 100 crystals, our DFT code's and VASP's mean charges of an element differed by 0.01 e in the median, and by about 0.3 e at most, in perchlorates, where our DFT code's match a calculation with all the electrons."}, "notes": ["Sites are numbered by element in the order of the structure's list, and are given only where an element's atoms differ by 0.05 e or more.", "A Bader charge is not an oxidation state: in a salt it's usually smaller, and in an alloy it also counts how the atoms share the space.", "Our own script averages the atoms' charges, and gives any maximum of the density on a bond between two like atoms of a non-metal or metalloid to those atoms.", "Electrons between the atoms, as in an electride, count as an atom's unless the density has a maximum there.", "The values leave out spin–orbit coupling."], "caution": "The crystal's structure or ground state is in some doubt; see the notes after the results.", "structure": {"cell": {"a": 4.502, "b": 13.403, "c": 3.134}, "sites": [["Sc", "4i", 0, 0.3329, 0], ["W", "2a", 0, 0, 0], ["Ru", "2c", 0.5, 0, 0.5], ["Ru", "4j", 0, 0.1571, 0.5]], "relaxed_in": "r²SCAN", "starting_structure": "a calculated one from the Alexandria database"}, "values": {"mean_charges_e": {"Sc": 1.53, "W": 0.63, "Ru": -1.23}, "charges_of_unlike_sites_e": {"Ru1": -0.98, "Ru2": -1.35}, "mean_basin_volumes_Å3": {"Sc": 9.7, "W": 15.2, "Ru": 20.0}}, "ground_state": {"method": "r²SCAN", "program": "our DFT code", "energy_above_hull_meV_per_atom": 15, "magnetic_order": "none"}, "notes_on_the_results": {"notes": ["The remaining notes are on the crystal's structure and ground state.", "Another structure of this formula, one built by analogy with a form of PaSc₂Ru₃, in space group P-3m1, lies 9 meV per atom below the crystal."]}, "run_times": {"this_property": ["Our DFT code, r²SCAN single point with Bader charges (6 atoms, 936 k-points): 34 s on 4 vCPUs (AMD EPYC)."]}}